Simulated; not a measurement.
{"formula": "Li5ReN4", "space_group": "Pmmn", "property": "Seebeck coefficient against doping and temperature", "of": {"carriers": "holes"}, "method": {"name": "Boltzmann equation at a constant relaxation time, on HSE06's bands with spin–orbit coupling, as our own script fitted them to its levels and r²SCAN's", "program": "The DFT code and BoltzTraP2 26.3.1", "known_error": "In our only tests with gaps over 1 eV in r²SCAN, on three oxides and TiCoSb, whose gaps reach 2.2 eV, it fell short of all 14 measured coefficients, typically by a third."}, "notes": ["BoltzTraP2 interpolated the bands from 117 k-points that symmetry leaves distinct, and misses further points near the edges by about 1 meV.", "Each mass is that of one parabolic band with as many holes and the same conductivity or Seebeck coefficient.", "The values without an axis are for grains of all orientations side by side.", "While one sign of carrier conducts, the coefficient depends on how the relaxation time changes with energy, and not on its length. The second set of values has scattering in proportion to the density of states, which in doped crystals missed measurements by more, nearly always falling short, and sometimes had the wrong sign.", "Doping only moves the Fermi level in the static crystal's bands, which is crude at 10²¹ per cm³. Phonon drag and polarons are left out, and whether the crystal can be so doped or so heated isn't calculated.", "The remaining notes are on the crystal's structure and ground state.", "The gap in r²SCAN is typically 20 to 30% too narrow, by our tests."], "caution": "Some of these results are doubtful; see the notes after them.", "values": {"net_doping_per_cm3": [1e+18, 1e+19, 1e+20, 1e+21], "seebeck_coefficient_microvolt_per_K": {"300 K": [677, 480, 293, 131], "600 K": [776, 578, 381, 190], "900 K": [819, 621, 423, 227]}, "seebeck_coefficient_with_scattering_by_density_of_states_microvolt_per_K": {"300 K": [548, 352, 170, 82], "600 K": [688, 490, 296, 128], "900 K": [752, 553, 356, 168]}, "seebeck_coefficient_by_axis_microvolt_per_K": {"a": {"300 K": [634, 437, 252, 112], "600 K": [751, 553, 356, 173], "900 K": [801, 603, 405, 212]}, "b": {"300 K": [705, 508, 317, 138], "600 K": [786, 588, 390, 195], "900 K": [822, 623, 425, 227]}, "c": {"300 K": [684, 487, 299, 135], "600 K": [784, 586, 388, 197], "900 K": [839, 640, 442, 249]}}, "conductivity_over_relaxation_time_1e18_per_ohm_m_s": {"300 K": [0.013, 0.13, 1.3, 11], "600 K": [0.011, 0.11, 1.1, 9.8], "900 K": [0.0083, 0.083, 0.83, 7.7]}, "conductivity_over_relaxation_time_by_axis_1e18_per_ohm_m_s": {"a": {"300 K": [0.015, 0.14, 1.3, 8.9], "600 K": [0.0087, 0.087, 0.85, 7.3], "900 K": [0.0061, 0.061, 0.61, 5.5]}, "b": {"300 K": [0.021, 0.21, 2.1, 21], "600 K": [0.019, 0.19, 1.9, 18], "900 K": [0.015, 0.15, 1.5, 14]}, "c": {"300 K": [0.0053, 0.053, 0.52, 4.7], "600 K": [0.0044, 0.044, 0.44, 4.2], "900 K": [0.0037, 0.037, 0.36, 3.5]}}, "fermi_level_below_the_valence_band_top_eV": {"300 K": [-0.12, -0.06, 0.0, 0.08], "600 K": [-0.33, -0.21, -0.09, 0.05], "900 K": [-0.56, -0.38, -0.2, -0.01]}, "conductivity_mass_in_electron_masses": {"300 K": [2.1, 2.1, 2.2, 2.5], "600 K": [2.6, 2.6, 2.7, 2.9], "900 K": [3.4, 3.4, 3.4, 3.6]}, "seebeck_mass_in_electron_masses": {"300 K": [4.1, 4.2, 4.5, 5.1], "600 K": [4.5, 4.5, 4.5, 4.4], "900 K": [4.1, 4.1, 4.1, 4.0]}, "highest_power_factor_over_relaxation_time_1e10_W_per_m_K2_s": {"300 K": 20, "600 K": 35, "900 K": 40}, "doping_at_that_power_factor_per_cm3": {"300 K": 8e+20, "600 K": 1e+21, "900 K": 1e+21}, "seebeck_coefficient_at_that_power_factor_microvolt_per_K": {"300 K": 150, "600 K": 190, "900 K": 227}, "gap_of_these_bands_eV": 4.08}, "structure": {"origin_choice": 2, "cell": {"a": 6.602, "b": 6.683, "c": 4.866}, "sites": [["Li", "2a", 0.25, 0.25, 0.1983], ["Li", "8g", 0.0127, 0.5514, 0.2553], ["Re", "2b", 0.25, 0.75, 0.7775], ["N", "4e", 0.25, 0.5219, 0.9815], ["N", "4f", 0.5204, 0.25, 0.427]], "relaxed_in": "r²SCAN", "starting_structure": "a calculated one from the Materials Project"}, "ground_state": {"method": "r²SCAN", "program": "dft", "energy_above_hull_meV_per_atom": 0, "magnetic_order": "none"}, "notes_on_the_results": {"notes": ["The bands are r²SCAN's, corrected by a fit to HSE06's own levels at 51 k-points. Near the edges the fit misses a point that is left out of it by about 4 meV, on average.", "The bands have a gap of 4.08 eV, against a gap of 3.32 eV in r²SCAN with spin–orbit coupling.", "Within 0.3 eV of their top, the valence bands have maxima at Γ (one valley), at the zone-boundary point k = (0.5, 0, 0.5) (one valley, shared by 2 bands, 0.06 eV lower), at a point near k = (0, 0, 0.24) (2 valleys, 0.12 eV lower), at the zone-boundary point k = (0, 0, 0.5) (one valley, 0.24 eV lower) and further off at other points. Here k is in the reciprocal axes of the conventional cell. Valleys with a barrier of under 15 meV between them count as one.", "The highest power factor is sought among the dopings of 10¹⁷ to 10²¹ per cm³ that give the coefficient the carriers' own sign, and leave the Fermi level within 0.5 eV of the gap. At 600 and 900 K it is still rising at one of those limits."]}, "run_times": {"this_property": ["r²SCAN+SOC single point with band energies, 4 runs (20 atoms, 48 k-points): from 8 s (bands at 9 k-points) to 27 s (bands at 100 k-points) on 16 vCPUs (AMD EPYC), summing to 62 s.", "Gaussian-process model of a hybrid's correction to the bands, 3 runs: 1 to 2 s each on 4 vCPUs (Intel Xeon), summing to 4 s.", "HSE06+SOC single point with band energies, 2 runs (20 atoms, 16 k-points, light settings): 97 s (bands at 19 k-points) and 2.2 min (bands at 23 k-points) on 16 vCPUs (AMD EPYC).", "BoltzTraP2, band interpolation and Boltzmann transport (20 atoms, 14 bands, 117 irreducible k-points): 4 s on 4 vCPUs (Intel Xeon).", "BoltzTraP2, band interpolation and search for valleys (20 atoms, 14 bands, 117 irreducible k-points): 2 s on 4 vCPUs (Intel Xeon).", "Together these used 78 vCPU-minutes."]}}